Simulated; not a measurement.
{"formula": "VP3O9", "space_group": "Cc", "property": "magnetic ground state among collinear orders", "method": {"name": "r²SCAN+U (U = 1 eV on V)", "program": "dft", "known_error": "On oxides and halides with a U in our tests, it told rightly whether a magnet has a net moment or is an antiferromagnet in 158 of 184, missed measured ordered moments by 0.3 μB on average, and gave an order to 10 of 11 that really have none. Its competing phases and elements may have used any of our builds. Put on one zero, their energies agreed within 0.13 meV per atom in nine of ten, but about one magnetic run in fifty ended in another state."}, "notes": ["The moments are spins alone, and a site's is that within a sphere whose radius is about 0.4 of its atom's shortest bond.", "A crystal with this formula and space group has been made, but this one began from another, predicted structure, and needn't have the same arrangement of atoms.", "In our tests on oxides, the gap in r²SCAN with a U missed measured ones by 0.5 eV on average, and was about as often too wide as too narrow."], "caution": "Some of these results are doubtful; see the notes after them.", "values": {"magnetic_order": "ferromagnetic", "kind_of_order_is_decided_in_this_method": false, "net_moment_μB_per_formula_unit": 2.0, "magnetisation_T": 0.14, "site_moments_μB": {"V": 1.56}, "list_of_orders": [{"order": "parallel spins", "energy_meV_per_magnetic_atom": 0}, {"order": "spins opposed in all of the V–V pairs at 5.34 Å, none at 5.65 Å and all at 7.36 Å", "energy_meV_per_magnetic_atom": 0.3}, {"order": "spins opposed in none of the V–V pairs at 5.34 Å, half at 5.65 Å and half at 7.36 Å", "energy_meV_per_magnetic_atom": 0.6}, {"order": "spins opposed in half of the V–V pairs at 5.34 Å, all at 5.65 Å and half at 7.36 Å", "energy_meV_per_magnetic_atom": 0.6}]}, "structure": {"cell": {"a": 13.231, "b": 6.462, "c": 9.469, "beta": 126.93}, "sites": [["V", "4a", 0, 0.238, 0], ["P", "4a", 0.1379, 0.102, 0.824], ["P", "4a", 0.2428, 0.4446, 0.7348], ["P", "4a", 0.3607, 0.0849, 0.6757], ["O", "4a", 0.0298, 0.1172, 0.8333], ["O", "4a", 0.1221, 0.0411, 0.1887], ["O", "4a", 0.1528, 0.4101, 0.0911], ["O", "4a", 0.1664, 0.3259, 0.7893], ["O", "4a", 0.2665, 0.0565, 0.0107], ["O", "4a", 0.2736, 0.2766, 0.6431], ["O", "4a", 0.3594, 0.4699, 0.399], ["O", "4a", 0.3957, 0.029, 0.3367], ["O", "4a", 0.4645, 0.1536, 0.6678]], "relaxed_in": "r²SCAN+U (U = 1 eV on V)", "starting_structure": "a calculated one from the Open Quantum Materials Database"}, "ground_state": {"method": "r²SCAN+U", "program": "dft", "energy_above_hull_meV_per_atom": 7}, "notes_on_the_results": {"notes": ["By their coarse meshes of k-points, the list's energies can be several meV off.", "The lowest orders that were compared lie within 1 meV per magnetic atom of each other, so in this method the crystal would order only below about 10 K, if at all, unless other pairs of spins couple more strongly.", "The crystal lies 7 meV per atom above another structure of this formula, a measured one (COD 1530419) in space group Cc too but with its atoms arranged differently.", "The magnetic order is undecided, since the lowest states are too close to rank with confidence. One of them has opposed spins and no net moment, and the values are for another.", "This is the lowest state found from 11 collinear starts. The list's distances and energies, per V, are from rougher runs with fewer k-points, on the structure relaxed from parallel spins. With the full k-points, and relaxed only where that promised a gain, the best other state lies 0.3 meV per V higher. The gap depends on the order: in r²SCAN+U and on the same k-points, another state, with opposed spins and no net moment, has a gap that is 0.08 eV wider. In the rougher runs, an opposed order at +1.4 meV per V has a gap in r²SCAN+U that is 0.15 eV wider than parallel spins'. The list leaves out further states, from +0.7 up.", "The electrons with a U may settle in several states, and this is the lowest that a search found in this cell."]}}